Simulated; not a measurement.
{"formula": "Mg2AuGe", "space_group": "Pmmn", "property": "Bader charges", "method": {"name": "r²SCAN, with Bader's analysis of the density", "program": "our DFT code", "known_error": "In our tests on over 100 crystals, our DFT code's and VASP's mean charges of an element differed by 0.01 e in the median, and by about 0.3 e at most, in perchlorates, where our DFT code's match a calculation with all the electrons."}, "notes": ["A Bader charge is not an oxidation state: in a salt it's usually smaller, and in an alloy it also counts how the atoms share the space.", "Our own script averages the atoms' charges, and gives any maximum of the density on a bond between two like atoms of a non-metal or metalloid to those atoms.", "Electrons between the atoms, as in an electride, count as an atom's unless the density has a maximum there.", "The values leave out spin–orbit coupling."], "values": {"mean_charges_e": {"Mg": 1.61, "Au": -1.86, "Ge": -1.35}, "mean_basin_volumes_Å3": {"Mg": 6.0, "Au": 31.8, "Ge": 28.2}}, "structure": {"origin_choice": 2, "cell": {"a": 4.691, "b": 6.426, "c": 4.776}, "sites": [["Mg", "4e", 0.25, 0.5006, 0.2128], ["Au", "2a", 0.25, 0.25, 0.7035], ["Ge", "2b", 0.25, 0.75, 0.7064]], "relaxed_in": "r²SCAN", "starting_structure": "a calculated one from the Alexandria database"}, "ground_state": {"method": "r²SCAN", "program": "our DFT code", "energy_above_hull_meV_per_atom": 117, "magnetic_order": "none"}, "run_times": {"this_property": ["Our DFT code, r²SCAN single point with Bader charges (8 atoms, 640 k-points): 43 s on 4 vCPUs (Intel Xeon)."]}}